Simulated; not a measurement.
{"formula": "Mg2[B2O4(OH)](OH)", "space_group": "P2_1/c", "property": "spin–orbit splittings at the band edges", "method": {"name": "r²SCAN with spin–orbit coupling", "program": "dft", "known_error": "In our tests on 11 semiconductors with no atom heavier than tellurium, r²SCAN's split-off energies were typically 5% under the measured ones (in Carrier and Wei, arXiv:cond-mat/0403409), while its gaps are usually too narrow, and its spin splittings have had only one test against measurement (Sakano et al., arXiv:1205.3005)."}, "notes": ["The bands, and so the gap, were made self-consistent with spin–orbit coupling, with no atom moved.", "The crystal has an inversion, which with time reversal keeps every level twofold, so no band's spins are split.", "Coordinates of k are in the reciprocal axes of the conventional cell.", "The remaining notes are on the crystal's structure and ground state.", "The gap in r²SCAN is typically 20 to 30% too narrow, by our tests."], "values": {"r²SCAN_gap_without_the_coupling_eV": 6.34, "r²SCAN_gap_with_the_coupling_eV": 6.34, "valence_top_at": "near k = (0.06, 0, −0.5)", "conduction_bottom_at": "Γ", "valence_spin_splitting_meV": 0, "valence_spin_splitting_coefficient_α_eV_Å": 0, "conduction_spin_splitting_meV": 0, "conduction_spin_splitting_coefficient_α_eV_Å": 0}, "structure": {"cell": {"a": 3.12, "b": 10.386, "c": 12.582, "beta": 95.99}, "sites": [["Mg", "4e", 0.2089, 0.0788, 0.4125], ["Mg", "4e", 0.2632, 0.6371, 0.4953], ["H", "4e", 0.186, 0.118, 0.1951], ["H", "4e", 0.358, 0.7421, 0.1616], ["B", "4e", 0.1241, 0.0485, 0.8066], ["B", "4e", 0.2613, 0.1685, 0.6379], ["O", "4e", 0.1044, 0.0502, 0.2475], ["O", "4e", 0.218, 0.0439, 0.9142], ["O", "4e", 0.2247, 0.1551, 0.748], ["O", "4e", 0.2761, 0.2082, 0.1007], ["O", "4e", 0.2804, 0.0621, 0.5763], ["O", "4e", 0.2936, 0.7054, 0.0912]], "relaxed_in": "r²SCAN", "starting_structure": "a measured one from the Crystallography Open Database"}, "ground_state": {"method": "r²SCAN", "program": "dft", "energy_above_hull_meV_per_atom": 0, "magnetic_order": "none"}, "notes_on_the_results": {"notes": ["Without the coupling, neither edge is a threefold level that lies clear of the other bands, so no split-off energy is given."]}, "run_times": {"this_property": ["r²SCAN+SOC single point with band energies (48 atoms, 28 k-points, with a search for the band edges over many further k-points): 28 s on 16 vCPUs (AMD EPYC)."]}}